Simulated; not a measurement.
{"formula": "Ti6CO2", "space_group": "Pnnm", "property": "relaxed structure and formation energy", "method": {"name": "r²SCAN", "program": "dft", "known_error": "On compounds other than oxides and halides in our tests, it missed measured formation enthalpies by 0.06 eV per atom and volumes by 1.6% on average. Its competing phases and elements may have used any of our builds. Put on one zero, their energies agreed within 0.13 meV per atom in nine of ten, but about one magnetic run in fifty ended in another state."}, "notes": ["A learned potential took the relaxation's first steps, and DFT finished it. No distortion of lower symmetry was looked for, except any that an order of spins or orbitals brings, so the crystal may be unstable against one.", "The hull is built from a list of measured and predicted phases of these elements, in the same method. Most of those were relaxed by a learned potential and then loosely by DFT, which in a few left the potential's cell as it was.", "In our tests the cohesive energies of 22 transition metals missed by 0.4 eV per atom on average, and a compound carries its elements' errors in proportion.", "The states at the Fermi level are averaged over about 0.1 eV.", "A label such as Ti1 counts that element's sites, in the structure's order.", "The formation energy is relative to ω-Ti (lower in r²SCAN than its usual form), graphite and O₂ molecules.", "Our list of phases has no other structure of this formula, so none was compared."], "values": {"formation_energy_eV_per_atom": -1.563, "energy_above_hull_meV_per_atom": 30, "cohesive_energy_eV_per_atom": 6.16, "band_gap_eV": 0.0, "states_at_fermi_level_per_eV_per_atom": 0.71, "unenhanced_sommerfeld_coefficient_mJ_per_K2_per_mol_of_atoms": 1.67, "density_g_per_cm3": 4.94, "volume_Å3_per_atom": 12.38, "magnetic_order": "none", "dimensions_of_bonding": 3, "is_polar": false, "nearest_neighbours_Å": {"Ti–O": 2.09, "Ti–C": 2.1}, "neighbours": {"Ti1": "2 O at 2.09 Å, 1 C at 2.10 Å and 12 Ti at 2.92 to 3.01 Å", "Ti2": "2 O at 2.11 and 2.12 Å, 1 C at 2.11 Å and 12 Ti at 2.92 to 3.01 Å", "C": "6 Ti (2 at 2.10 and 4 at 2.11 Å) [CTi₆ octahedron]", "O": "6 Ti (2 at 2.09, 2 at 2.11 and 2 at 2.12 Å) [OTi₆ octahedron]"}, "lowest_mixture_of_other_formulas": [{"formula": "Ti3O", "space_group": "Cmmm", "share_of_atoms": 0.593, "formation_energy_eV_per_atom": -1.531, "structure_is_from": "our own calculations"}, {"formula": "Ti6C3O2", "space_group": "C2/m", "share_of_atoms": 0.407, "formation_energy_eV_per_atom": -1.682, "structure_is_from": "Alexandria"}], "energy_above_that_mixture_meV_per_atom": 30}, "structure": {"cell": {"a": 4.769, "b": 5.206, "c": 8.977}, "sites": [["Ti", "4g", 0.2527, 0.33, 0], ["Ti", "8h", 0.2474, 0.3319, 0.333], ["C", "2a", 0, 0, 0], ["O", "4f", 0, 0.5, 0.1632]], "relaxed_in": "r²SCAN", "before_relaxation": {"source": "a calculated one from the Alexandria database", "space_group": "Pnnm", "cell": {"a": 4.791, "b": 5.241, "c": 9.007}, "sites": [["Ti", "4g", 0.2514, 0.3298, 0], ["Ti", "8h", 0.2481, 0.3321, 0.3336], ["C", "2a", 0, 0, 0], ["O", "4f", 0, 0.5, 0.1648]]}}, "notes_on_the_results": {"notes": ["Through its 1 C and 2 O, Ti1 shares edges with 3 Ti, and corners with 9 Ti (Ti–O/C–Ti 90 to 180°). Through its 1 C and 2 O, Ti2 shares an edge with 1 Ti, and corners with 13 Ti (Ti–O/C–Ti 88 to 180°).", "The Ti₃O in the mixture lies 6 meV per atom below a measured form, which is in space group P-31c (COD 1529954).", "The relaxed crystal is itself among the listed phases, one from Alexandria.", "No lower state came from starting with parallel or opposed spins."]}, "run_times": {"relaxation_and_ground_state": ["The learned potential PET-MAD, first guess at the structure, which DFT may not use (18 atoms): 13 s on 4 vCPUs (AMD EPYC).", "r²SCAN single point, 2 runs (18 atoms): 14 s (144 k-points, light settings) and 28 s (48 k-points, spin-polarised) on 4 vCPUs (AMD EPYC).", "r²SCAN single point, 9 runs (18 atoms): from 10 s to 17 s (both of those: 144 k-points, spin-polarised, light settings) on 16 vCPUs (AMD EPYC), summing to 2.0 min.", "r²SCAN relaxation (18 atoms, 180 k-points, 5 steps): 9 s on 16 vCPUs (AMD EPYC).", "r²SCAN single point with band energies (18 atoms, 192 k-points, bands at 195 k-points): 19 s on 16 vCPUs (AMD EPYC).", "Together these used 44 vCPU-minutes."]}}